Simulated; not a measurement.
{"formula": "LaNi2AsP", "space_group": "P4/nmm", "property": "plasma frequency and Fermi velocity", "method": {"name": "r²SCAN", "program": "The DFT code and BoltzTraP2 26.3.1", "known_error": "In our tests on 28 metals, its plasma frequencies missed the measured ones by 13% in the median and were mostly too high, most of all in the magnets Fe and FeSn, at 1.7 and 2.6 times the measured."}, "notes": ["BoltzTraP2 interpolated the bands from 798 irreducible k-points. The sums over the Fermi surface are at 300 K, without spin–orbit coupling. The plasma frequency is Drude's, unscreened. All electrons are taken to have one mean free path λ, which isn't calculated. Correlations that make electrons heavier are left out."], "structure": {"origin_choice": 2, "cell": {"a": 4.165, "c": 9.322}, "sites": [["La", "2c", 0.25, 0.25, 0.2407], ["Ni", "2a", 0.75, 0.25, 0], ["Ni", "2c", 0.25, 0.25, 0.6258], ["As", "2b", 0.75, 0.25, 0.5], ["P", "2c", 0.25, 0.25, 0.876]], "relaxed_in": "r²SCAN", "starting_structure": "a calculated one from the Open Quantum Materials Database"}, "values": {"plasma_frequency_eV": 3.62, "rms_fermi_velocity_1e5_m_per_s": 4.62, "resistivity_times_mean_free_path_1e-16_ohm_m2": 18.5, "lowest_plasma_frequency_eV": 2.66, "highest_plasma_frequency_eV": 4.02, "resistivity_times_mean_free_path_along_best_axis_1e-16_ohm_m2": 14.7, "resistivity_times_mean_free_path_along_worst_axis_1e-16_ohm_m2": 38.3}, "ground_state": {"method": "r²SCAN", "program": "dft", "energy_above_hull_meV_per_atom": 70, "magnetic_order": "none"}, "notes_on_the_results": {"notes": ["The plasma frequency is 4.02 eV in the ab plane and 2.66 along c, with a root mean square of 3.62. On their own k-mesh, these sums have 0.38 states per eV and atom at the Fermi level.", "The resistivity times λ is 14.7 × 10⁻¹⁶ Ω m² in the ab plane and 38.3 along c, with a harmonic mean of 18.5."]}, "run_times": {"this_property": ["r²SCAN single point with band energies (10 atoms, 294 k-points, bands at 56 k-points): 16 s on 4 vCPUs (AMD EPYC).", "r²SCAN single point with band energies, 6 runs (10 atoms, 294 k-points): from 8 s (bands at 126 k-points) to 19 s (bands at 798 k-points) on 16 vCPUs (AMD EPYC), summing to 88 s.", "BoltzTraP2, band interpolation and Boltzmann transport, 4 runs (10 atoms, 7 bands): from 3 s (56 irreducible k-points) to 8 s (798 irreducible k-points) on 4 vCPUs (AMD EPYC), summing to 22 s.", "Together these used 26 vCPU-minutes."]}}